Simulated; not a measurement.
{"formula": "CaZn(CO3)2", "space_group": "R-3", "property": "point defect", "of": {"defect": "O vacancy"}, "method": {"name": "r²SCAN supercell at one k-point, searched from several starting structures in PBEsol, corrected for its size, and set against HSE06's band edges", "program": "VASP 6.6.1, with our DFT code for the band edges and the permittivity, and pydefect 0.10.1 for the correction", "known_error": "Seven anion vacancies' levels were 0.6 eV from measured ones on average; formation energies were 0.5 eV off for Schottky and Frenkel pairs, nearly all in halides, and a like calculation of neutral oxygen vacancies was 0.8 eV off."}, "notes": ["Charges from +2 to −2 were calculated, in a supercell of 80 atoms whose images lie 9.6 Å apart. There, at one mean-value k-point, away from Γ, VASP relaxed nine defect structures with PBEsol, and then, with r²SCAN, the best at each charge that the defect held. A relaxation stops, often at its first step in the second functional, once it is predicted to gain under 4 meV more in the first or 8 meV in the second, and that gain is counted. One that runs out of steps may have up to 50 meV left. The size correction (after Kumagai and Oba) uses a static permittivity of 8.0 to 9.9 by axis.", "The remaining notes are on the crystal's structure and ground state.", "The gap in r²SCAN is typically 20 to 30% too narrow, by our tests."], "caution": "Some of these results are doubtful; see the notes after them.", "structure": {"cell": {"a": 4.812, "c": 16.017}, "sites": [["Ca", "3a", 0, 0, 0], ["Zn", "3b", 0, 0, 0.5], ["C", "6c", 0, 0, 0.2423], ["O", "18f", 0.0275, 0.2799, 0.2436]], "relaxed_in": "r²SCAN", "starting_structure": "a calculated one from the Materials Project"}, "values": {"host_band_gap_eV": 6.18, "stable_charges": [2, 1, 0, -1, -2], "transition_levels": [{"charges": "+2/+1", "above_valence_band_eV": 2.32, "below_conduction_band_eV": 3.86}, {"charges": "+1/0", "above_valence_band_eV": 2.4, "below_conduction_band_eV": 3.78}, {"charges": "0/-1", "above_valence_band_eV": 5.02, "below_conduction_band_eV": 1.16}, {"charges": "-1/-2", "above_valence_band_eV": 6.07, "below_conduction_band_eV": 0.11}], "formation_energy_with_fermi_level_at_valence_band_top_eV": {"+2": -2.33, "+1": 0.0, "0": 2.39, "-1": 7.41, "-2": 13.48}, "formation_energy_with_fermi_level_in_mid_gap_eV": 2.39, "growth_for_these_energies": {"favours_the_defect": "most", "chemical_potentials_from_elements_at_0_K_eV": {"O": -2.3}, "in_equilibrium_with": ["elemental C", "solid ZnCO₃ from the Materials Project", "solid ZnO from the Materials Project"]}, "opposite_growth": {"chemical_potentials_from_elements_at_0_K_eV": {"O": -1.1}, "in_equilibrium_with": ["O₂ gas at 1000 K and 1 bar"], "adds_to_formation_energy_eV": 1.2}, "unpaired_electrons": {"+2": 0, "+1": 1, "0": 0, "-1": 1, "-2": 0}, "capture_of_a_carrier": {"charge_before": 1, "captures": "electron", "zero_phonon_line_eV": 3.78, "relaxation_energy_eV": 2.05, "mean_phonon_energy_meV": 88, "huang_rhys_factor": null, "classical_barrier_to_nonradiative_capture_eV": 0.37, "emission_peak_if_radiative_eV": 1.74, "emission_width_at_300_K_eV": 1.03}}, "ground_state": {"method": "r²SCAN", "program": "our DFT code", "energy_above_hull_meV_per_atom": 1, "magnetic_order": "none"}, "notes_on_the_results": {"notes": ["Aligned by the mean electrostatic potential, HSE06's valence-band top lies 0.94 eV below r²SCAN's, and its conduction-band bottom 0.48 eV above r²SCAN's, whose gap is 4.75 eV with the supercell's settings. Unless it is said below, a deep level stays put while those edges move, so its depth changes by that edge's shift.", "At a charge of +2, its nearest C (at first 1.29 Å away) moves about 0.45 Å outwards. At a charge of +1, with one unpaired electron and 91% of the atoms' spin on one C and two O, its nearest C (at first 1.29 Å away) moves about 0.05 Å outwards. At a charge of 0, its nearest C (at first 1.29 Å away) moves about 0.35 Å inwards. At a charge of −1, with one unpaired electron and 61% of the atoms' spin on one C, its nearest C (at first 1.29 Å away) moves about 0.3 Å inwards. At a charge of −2, its nearest C (at first 1.29 Å away) moves about 0.15 Å inwards.", "At a charge of +1 the defect can capture an electron from the conduction-band bottom, which frees 3.78 eV. The atoms then move, by 6.9 amu^½ Å in mass-weighted distance, and give 2.05 eV to phonons, so the emission peaks at 1.74 eV. Of that relaxation, 0.47 eV is the correction for the cell's size, mostly for the ions' polarisation beyond it. The motion and its forces are only those within the cell. By the forces that set off that motion, the phonons' mean energy is 88 meV, and so the Huang–Rhys factor is 23. That makes the band 1.00 eV wide at half its height in the cold, and 1.03 eV at 300 K. The two states' parabolas cross 0.37 eV up, which is the classical barrier to capture without light. Any error in HSE06's gap passes into these energies. Stiff modes rule the phonons' mean energy, and far softer ones the atoms' motion, so that Huang–Rhys factor can't be trusted. The electron is taken from its band's edge, though by this method it first traps itself in this crystal, by 0.84 eV, which would lower the zero-phonon line by as much. In our tests in GaN, this method's emission peaks were 0.15 to 0.9 eV too low.", "That near the conduction-band bottom, and at so high a charge, (−1/−2) may not lie in the gap at all, given the error of the correction for the cell's size.", "O₂ is taken as no richer than at 1000 K and 1 bar, and all else is at 0 K. With the Fermi level less than 1.16 eV above the valence-band top its energy is below zero, so it would form until it had pushed the Fermi level back.", "The level (−1/−2) lies inside r²SCAN's own conduction band, and would leave the gap if it moved with that edge to HSE06's. By this method, the last electron at a charge of −2 is bound hardly more deeply, if at all, than one that traps itself in the perfect crystal, which gains 0.84 eV with its self-interaction avoided. So it may belong or pass to the host, and that charge may not be stable. The charge +1 is stable by only 0.04 eV, which is within this method's error, so it may not be stable at all. HSE06 often makes so wide a gap too narrow, by a few tenths of an eV or, in the widest, by over 2 eV, so levels may lie further from one edge or both than is given, and one just inside the true gap may be missed. The edges' error also passes into the formation energies of charged states, and of those with a shallow or localised carrier."]}, "run_times": {"this_property": ["Our DFT code, r²SCAN single point (10 atoms, 98 k-points): 5 s on 4 vCPUs (AMD EPYC).", "Our DFT code, HSE06 single point with band energies (10 atoms, 4×4×4 k-mesh, bands at 2 k-points): 18 s on 16 vCPUs (AMD EPYC).", "Our DFT code, r²SCAN single point with band energies (10 atoms, 196 k-points, bands at 4 k-points): 7 s on 4 vCPUs (AMD EPYC).", "Our DFT code, r²SCAN DFPT Γ-point phonons, permittivity and Born charges with their ground state (10 atoms, 98 k-points, further k-points of its own for the field's response): 14 s on 16 vCPUs (AMD EPYC).", "pydefect, finite-size charge corrections, 13 runs: 2 s each on 4 vCPUs (AMD EPYC), summing to 26 s.", "Its runs, timed or not, include those on the perfect crystal, and any on an element, but not those behind its hull of competing phases."]}}